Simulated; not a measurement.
{"formula": "HfZr2Ni4Bi4", "space_group": "I-42m", "property": "large polarons", "method": {"name": "r²SCAN, by Fröhlich's model and Feynman's solution of it, from the band masses, the Born charges and the vibrations at Γ", "program": "dft", "known_error": "In our tests on six simple semiconductors and halides, the electrons' coupling lay within 20% of the value that follows from measurements in five (listed by Devreese, arXiv:cond-mat/0004497) and was half of it in CuCl (whose measured phonon we took from memory), and holes, edges of d or f bands and compounds of Pb, Bi or Po weren't tested."}, "notes": ["Spin–orbit coupling is left out. Where an edge is made of the levels of Hf or Bi, other than s levels, it can change that carrier's mass severalfold, and the other values change with the mass.", "Masses are in electron masses, at the polar phonons' energy from each band edge, and α is the Fröhlich coupling. The model leaves out short-range forces, which can trap a carrier whatever its α.", "Here k is in the reciprocal vectors of the cell that is given.", "The remaining notes are on the crystal's structure and ground state.", "Without spin–orbit coupling, the gap in r²SCAN of a compound of Pb, Bi or Po can be far wider than the real one, as it is in PbTe and Bi₂Te₃."], "caution": "Some of these results are doubtful; see the notes after them.", "structure": {"cell": {"a": 6.195, "c": 12.219}, "sites": [["Hf", "2a", 0, 0, 0], ["Zr", "4d", 0, 0.5, 0.25], ["Ni", "8i", 0.2337, 0.2337, 0.1295], ["Bi", "4c", 0, 0.5, 0], ["Bi", "4e", 0, 0, 0.268]], "relaxed_in": "r²SCAN", "starting_structure": "a calculated one from the Open Quantum Materials Database"}, "values": {"electron_frohlich_coupling": 0.105, "electron_polaron_binding_meV": 3.0, "electron_polaron_mass_m_e": 0.32, "hole_frohlich_coupling": 0.162, "hole_polaron_binding_meV": 4.6, "hole_polaron_mass_m_e": 0.69, "mean_longitudinal_polar_phonon_meV": 28}, "ground_state": {"method": "r²SCAN", "program": "dft", "energy_above_hull_meV_per_atom": 0, "magnetic_order": "none"}, "notes_on_the_results": {"notes": ["ε∞ is 20.43 and ε₀ is 24.5, and 1/ε∞ − 1/ε₀, as a mean over directions, is 0.00814. The longitudinal polar modes that screen most lie at about 29 meV.", "Electrons, at the zone-boundary point k = (0, 0, 1): the conductivity mass is 0.32, and α uses ⟨√m⟩² = 0.34. Summed over the polar modes, α is 0.11, and with a mean phonon of 28 meV the length √(ħ/2mω) is 19.9 Å. The polaron is bound by 3.0 meV, and its mass is 0.32. With the band's anisotropy, the coupling is taken to add to the polaron's mass as α = 0.12 would in a round band. By direction and band, the masses run from about 0.24 to 0.84 or more, so one mass stands for them only roughly.", "Holes, at the zone-boundary point k = (0.5, 0.5, 0): the conductivity mass is 0.67, and α uses ⟨√m⟩² = 0.82. Summed over the polar modes, α is 0.16, and with a mean phonon of 28 meV the length √(ħ/2mω) is 12.9 Å. The polaron is bound by 4.6 meV, and its mass is 0.69. With the band's anisotropy, the coupling is taken to add to the polaron's mass as α = 0.22 would in a round band. By direction and band, the masses run from about 0.39 to 4.5 or more, so one mass stands for them only roughly. Another valley at Γ, 0.09 eV further from the gap, is left out.", "With so narrow a calculated gap, ε∞ and a light band's mass can be far off, and the polarons' values with them."]}, "run_times": {"this_property": ["r²SCAN DFPT Γ-point phonons, permittivity and Born charges with their ground state (11 atoms, 5×5×5 k-mesh, 7×7×7 k-mesh for the density and further k-points of its own for the field's response): 3.7 min on 16 vCPUs (Intel Xeon).", "r²SCAN single point with band energies, 5 runs (11 atoms, 5×5×5 k-mesh): from 40 s (bands at 13 k-points) to 68 s (bands at 49 k-points) on 4 vCPUs (Intel Xeon), summing to 4.6 min.", "Together these used 77 vCPU-minutes."]}}